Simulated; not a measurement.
{"formula": "BeAs2", "space_group": "C2/c", "property": "point defect", "of": {"defect": "Te on As's site", "site": ["As", "8f", 0.2381, 0.3122, 0.2504]}, "method": {"name": "r²SCAN supercell at one k-point, searched from several starting structures in PBEsol, corrected for its size, and set against HSE06's band edges", "program": "VASP 6.6.1, with our DFT code for the band edges and the permittivity, and pydefect 0.10.1 for the correction", "known_error": "Twenty donors' levels were 0.15 eV from measured ones on average, but the seven deeper than 0.1 eV were 0.4 off and the worst 1.4; formation energies were 0.5 eV off for Schottky and Frenkel pairs, nearly all in halides, and a like calculation of neutral oxygen vacancies was 0.8 eV off."}, "notes": ["Only the nearest neighbours are listed, so longer bonds may be left out."], "caution": "Some of these results are doubtful; see the notes after them.", "structure": {"cell": {"a": 10.694, "b": 10.692, "c": 8.369, "beta": 108.61}, "sites": [["Be", "8f", 0.0826, 0.1862, 0.0755], ["Be", "8f", 0.17, 0.4389, 0.4242], ["As", "4e", 0, 0.0746, 0.25], ["As", "4e", 0, 0.5503, 0.25], ["As", "8f", 0.0798, 0.3125, 0.5705], ["As", "8f", 0.1691, 0.0627, 0.9273], ["As", "8f", 0.2381, 0.3122, 0.2504]], "relaxed_in": "r²SCAN", "starting_structure": "a guess, made by putting other elements into another crystal's structure, and relaxing or resizing it with learned potentials"}, "values": {"host_band_gap_eV": 1.01, "stable_charges": [1, 0], "transition_levels": [{"charges": "+1/0", "above_valence_band_eV": 0.98, "below_conduction_band_eV": 0.03, "kind": "shallow donor"}], "formation_energy_with_fermi_level_at_valence_band_top_eV": {"+1": 0.56, "0": 1.55}, "formation_energy_with_fermi_level_in_mid_gap_eV": 1.07, "growth_for_these_energies": {"favours_the_defect": "most", "chemical_potentials_from_elements_at_0_K_eV": {"Te": -0.21, "As": 0.0}, "in_equilibrium_with": ["elemental As", "solid BeTe from the Materials Project"]}}, "ground_state": {"method": "r²SCAN", "program": "our DFT code", "energy_above_hull_meV_per_atom": 0, "magnetic_order": "none"}, "notes_on_the_results": {"notes": ["Charges from +1 to −1 were calculated, in a supercell of 48 atoms whose images lie 9.9 Å apart. There, at one mean-value k-point, away from Γ, VASP relaxed twelve defect structures with PBEsol, and then, with r²SCAN, the best at each charge that the defect held. A relaxation stops, often at its first step in the second functional, once it is predicted to gain under 4 meV more in the first or 8 meV in the second, and that gain is counted. One that runs out of steps may have up to 50 meV left. The size correction (after Kumagai and Oba) uses a static permittivity of 11.5 to 12.0 by axis. Of three sites it is on the one that is lowest at a charge of +1, by 0.01 and 0.07 eV in PBEsol. Its other charges were started only there, and on another site its levels may differ. Of the five sites that As has, only three were calculated.", "Aligned by the mean electrostatic potential, HSE06's valence-band top lies 0.23 eV below r²SCAN's, and its conduction-band bottom 0.16 eV above r²SCAN's, whose gap is 0.63 eV with the supercell's settings. Unless it is said below, a deep level stays put while those edges move, so its depth changes by that edge's shift.", "The level (+1/0) is shallow: no deeper state of its electron was found by a search that began in PBEsol, and a hydrogen-like model with a calculated band mass of 0.3 free-electron masses binds it by roughly 0.029 eV.", "At a charge of +1, it has 2 Be at 2.45 Å and 2 As at 2.62 Å, where As had 2 Be at 2.27 Å and 2 As at 2.44 Å.", "At a charge of −1 the extra electrons spread widely from each of the search's usual starting structures that settled in PBEsol, whose conduction band lies too low. So four distorted starting structures were relaxed again at a k-point where that band lies 0.59 eV higher. None gave a settled structure with those electrons localised in the gap. A DX centre isn't ruled out.", "The remaining notes are on the crystal's structure and ground state.", "At its size, the gap in r²SCAN is typically 20 to 40% too narrow, by our tests, and can be under half the real one."]}, "run_times": {"this_property": ["Our DFT code, r²SCAN single point (24 atoms, 18 k-points): 17 s on 4 vCPUs (AMD EPYC).", "Our DFT code, HSE06 single point with band energies, 2 runs (24 atoms, 45 k-points): 4.1 min (bands at 2 k-points) and 4.5 min (bands at 1 k-point) on 32 vCPUs (AMD EPYC).", "Our DFT code, r²SCAN single point with band energies (24 atoms, 45 k-points, bands at 4 k-points): 12 s on 16 vCPUs (AMD EPYC).", "Our DFT code, r²SCAN DFPT Γ-point phonons, permittivity and Born charges with their ground state (24 atoms, 100 k-points, further k-points of its own for the field's response): 5.8 min on 16 vCPUs (AMD EPYC).", "pydefect, finite-size charge corrections, 11 runs: 2 s each on 4 vCPUs (Intel Xeon), summing to 22 s.", "Its runs, timed or not, include those on the perfect crystal, and any on an element, but not those behind its hull of competing phases."]}}